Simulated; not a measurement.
{"formula": "Rb2PdI2Cl2", "space_group": "Pmm2", "property": "spin–orbit splittings at the band edges", "method": {"name": "r²SCAN with spin–orbit coupling", "program": "dft", "known_error": "In our tests on 11 semiconductors with no atom heavier than tellurium, r²SCAN's split-off energies were typically 5% under the measured ones (in Carrier and Wei, arXiv:cond-mat/0403409), while its gaps are usually too narrow, and its spin splittings have had only one test against measurement (Sakano et al., arXiv:1205.3005)."}, "notes": ["The bands, and so the gap, were made self-consistent with spin–orbit coupling, with no atom moved.", "Coordinates of k are in the reciprocal axes of the conventional cell.", "The remaining notes are on the crystal's structure and ground state.", "In our tests on compounds of Rh, Ir, Pd, Pt or Au with oxygen or a halogen, the gap in r²SCAN+rVV10 was typically 30 to 50% narrower than HSE06's, which may itself be too wide."], "caution": "Some of these results are doubtful; see the notes after them.", "values": {"r²SCAN_gap_without_the_coupling_eV": 1.16, "r²SCAN_gap_with_the_coupling_eV": 1.08, "valence_top_at": "Γ", "conduction_bottom_at": "zone-boundary point k = (0, 0.5, 0.5)", "valence_spin_splitting_meV": 0, "valence_spin_splitting_coefficient_α_eV_Å": 0.08, "conduction_spin_splitting_meV": 0, "conduction_spin_splitting_coefficient_α_eV_Å": "under 0.05"}, "structure": {"cell": {"a": 4.457, "b": 7.651, "c": 7.627}, "sites": [["Rb", "1a", 0, 0, 0], ["Rb", "1b", 0, 0.5, 0.3987], ["Pd", "1c", 0.5, 0, 0.4517], ["I", "2h", 0.5, 0.2394, 0.6916], ["Cl", "2h", 0.5, 0.2198, 0.2311]], "relaxed_in": "r²SCAN+rVV10", "starting_structure": "a calculated one from the Open Quantum Materials Database"}, "ground_state": {"method": "r²SCAN+rVV10", "program": "dft", "energy_above_hull_meV_per_atom": 53, "magnetic_order": "none"}, "notes_on_the_results": {"notes": ["r²SCAN's gap with the coupling, 1.08 eV, is well under HSE06's with spin–orbit coupling, 1.84, which can make the spin splittings many times too large.", "Without the coupling, the valence edge at the zone-boundary point k = (0, 0, 0.5) has three levels within 386 meV. With it, the second pair of levels there lies 181 meV lower than the first, and the third 574 meV lower. The closest fit to one threefold level has a split-off energy of 406 meV. That doesn't count as a value, since levels so far apart may be unrelated, and fit by chance.", "Without the coupling, the conduction edge isn't a threefold level that lies clear of the other bands, so it gets no split-off energy.", "Spins at the valence edge: the band's two branches lie within 1 meV of each other. Near Γ they part by 2αk, with a linear coefficient α of 0.08 eV Å along [0 1 0], under 0.05 along [1 0 0], and next to nothing at right angles to both. The spins turn the opposite way to k as k goes round the point, in Dresselhaus's pattern. Their component along any one axis makes up at most 80% of their squared length, with each direction of k weighted by its splitting squared. Rashba's pattern makes up 10% of the spins' squared length, with the same weights.", "Spins at the conduction edge: the band's two branches lie within 1 meV of each other. Near the zone-boundary point k = (0, 0.5, 0.5) they have no splitting that is linear in k, or one with a coefficient under 0.05 eV Å. The fit gives about 0.020, which is too small to be resolved here."]}, "run_times": {"this_property": ["r²SCAN single point, 2 runs (7 atoms): 7 s (45 k-points) and 13 s (160 k-points) on 4 vCPUs (Intel Xeon).", "r²SCAN single point with band energies, 2 runs (7 atoms, 45 k-points): 7 s (bands at 8 k-points) and 13 s (bands at 48 k-points) on 4 vCPUs (Intel Xeon).", "r²SCAN+SOC single point with band energies (7 atoms, 45 k-points, with a search for the band edges over many further k-points): 42 s on 16 vCPUs (Intel Xeon).", "Together these used 14 vCPU-minutes."]}}